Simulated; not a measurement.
{"material": "amorphous Zr₅₇Ti₄₃ oxide", "family": "amorphous high-κ oxides", "design": {"base": "Zr", "second": "Ti", "second_percent": 43, "third": null, "third_percent": 0, "fourth": null, "fourth_percent": 0, "nitrogen": 0}, "nominal_atomic_percent": {"O": 66.67, "Ti": 14.33, "Zr": 19.0}, "method": "One cell of this glass, which learned potentials quenched from the melt and DFT then relaxed. One cell's values scatter about the glass's. Springs kept the hot anions from pairing. So fast a quench leaves more disorder than a real glass has, and the composition may really crystallise or unmix. VASP then calculated the cells in r²SCAN+rVV10 at one k-point, without spin. A cell counts as relaxed if no force is over 0.15 eV/Å. A learned potential proposes how the ions follow a strain or a field, and directions in which it slides are pinned. That can leave one cell's modulus a fifth too high. The moduli are Voigt's averages, an upper bound. Neighbours are counted within 1.32 times the cation's usual distance to its three nearest anions, and their means are over the cations. The mean bond length averages each kind of bond's median. The formation energy is from the elements' crystals and molecules, whose runs had their own cutoff and k-meshes, with no correction. The electrons' responses are plain r²SCAN's. The spectrum is of independent electrons on a finer mesh, with the empty bands raised by HSE06's shift. Tauc's line is fitted where α is 30,000 to 200,000 per cm, and no gap is given where it ends well below the cells' lowest transitions. The index is at 633 nm, from ε∞ in a finite field, with that spectrum's dispersion.", "check_against_measurements": {"summary": "Against measurements on dense films and bulk glasses of oxides and oxynitrides, this method's mean error, and its root-mean-square error in a change, were: density 1% low and 5% (45 cases); Young's modulus 18% low and 21% (29 cases); index 1% high and 3% (34 cases); dielectric constant κ 3% low and 37% (76 cases); Tauc gap 13% low and 23% (31 cases, and 1 with no value). Over amorphous materials of all sorts, they were 1% high and 2% for 50 bond lengths, and 1% high and 13% for 53 coordination numbers. No formation energy or thermal conductivity was compared.", "properties": {"density": {"bar": "met", "least_change_taken_as_resolved": "12%"}, "Young's modulus": {"bar": "missed, with an error in a change of 21% (23% among films), against a bar of 11% and 64% for predicting no change", "least_change_taken_as_resolved": "26%"}, "refractive index": {"bar": "missed, with an error in a change of 4.1% among films, against a bar of 3.5% and 19% for predicting no change", "least_change_taken_as_resolved": "7%"}, "dielectric constant κ": {"bar": "missed, with an error in a change of 37% (45% among films), against a bar of 15% and 90% for predicting no change", "least_change_taken_as_resolved": "57%"}, "Tauc gap": {"bar": "missed, with an error in a change of 23%, against a bar of 9% and 39% for predicting no change", "least_change_taken_as_resolved": "26%"}, "mean bond length": {"bar": "missed, with an error in a change of 2.7% among films, against a bar of 2% and 22% for predicting no change", "least_change_taken_as_resolved": "4%"}, "mean coordination number": {"bar": "missed, with an error in a change of 13% (15% among films), against a bar of 10% and 69% for predicting no change", "least_change_taken_as_resolved": "17%"}}}, "known_limit": "In the comparison with measurements, five of nine films with much La or Zr had a calculated κ of 1.6 to 1.8 times the measured one, though two of LaLuO₃ had a third too little. So a rise in κ that comes from adding either may not be real.", "atoms_in_the_cell": {"O": 66, "Ti": 14, "Zr": 19}, "density_g_per_cm3": 4.934, "youngs_modulus_gpa": 137.788, "mean_coordination": 6.091, "mean_bond_length_angstrom": 2.056, "formation_energy_ev_per_atom": -3.513, "bulk_modulus_gpa": 122.963, "shear_modulus_gpa": 52.461, "failures": [], "structure_from_the_learned_potential": {"cubic_cell_side_angstrom": 10.542, "positions_angstrom": {"O": [[7.312, 1.142, 1.055], [10.43, 7.25, 6.966], [7.72, 4.397, 7.508], [6.954, 10.183, 7.516], [8.244, 1.426, 9.153], [10.179, 6.878, 9.578], [3.866, 7.404, 4.588], [1.385, 5.498, 4.875], [3.359, 9.809, 3.8], [1.344, 10.508, 5.314], [6.408, 8.256, 3.948], [2.252, 1.587, 2.006], [8.752, 9.054, 8.58], [8.632, 10.413, 3.088], [3.166, 6.944, 7.069], [7.631, 3.12, 4.576], [1.347, 9.071, 10.2], [3.445, 1.355, 7.107], [0.141, 2.143, 10.54], [2.456, 0.803, 9.631], [2.103, 4.408, 2.58], [0.078, 0.11, 8.193], [1.006, 2.484, 7.796], [4.958, 9.493, 8.945], [0.768, 10.291, 2.708], [9.595, 5.699, 3.375], [3.949, 9.277, 0.828], [4.366, 4.614, 0.974], [5.253, 1.433, 9.197], [4.659, 4.8, 8.438], [0.981, 7.024, 1.504], [8.04, 6.674, 8.188], [0.995, 5.052, 8.076], [9.768, 4.994, 6.167], [4.232, 4.649, 4.028], [7.01, 9.307, 10.471], [4.553, 9.727, 6.248], [8.937, 1.965, 6.69], [2.898, 6.63, 9.688], [5.782, 10.292, 2.358], [0.334, 4.76, 0.732], [0.309, 2.904, 4.393], [2.944, 2.184, 4.367], [6.706, 0.356, 4.846], [9.709, 10.305, 0.433], [5.384, 2.542, 3.683], [5.965, 6.886, 9.384], [4.615, 1.996, 1.013], [6.311, 7.83, 6.942], [6.592, 3.757, 10.272], [5.649, 4.236, 6.084], [2.876, 4.078, 6.567], [8.906, 8.046, 1.779], [8.921, 7.873, 4.595], [6.064, 7.332, 1.711], [8.925, 2.889, 2.063], [1.001, 8.011, 4.689], [2.182, 9.294, 7.739], [8.219, 5.754, 0.869], [5.916, 1.903, 6.741], [9.094, 9.988, 5.97], [6.622, 4.999, 2.573], [7.068, 5.914, 4.955], [9.474, 4.094, 9.239], [2.52, 3.899, 9.892], [3.39, 6.781, 2.257]], "Ti": [[6.968, 8.432, 8.717], [2.898, 5.49, 7.995], [5.164, 0.323, 7.546], [9.455, 5.578, 8.004], [6.275, 4.448, 4.229], [7.476, 2.925, 6.418], [2.984, 5.949, 3.865], [8.315, 9.781, 1.29], [10.351, 6.617, 5.155], [1.862, 0.782, 7.967], [2.151, 0.591, 3.708], [0.711, 3.504, 9.438], [9.93, 6.615, 0.815], [8.802, 0.443, 7.788]], "Zr": [[3.224, 8.603, 9.597], [1.065, 0.401, 0.682], [10.18, 9.579, 4.326], [0.853, 3.768, 6.09], [6.265, 5.823, 7.352], [2.856, 8.782, 5.739], [5.473, 0.146, 0.323], [6.236, 5.707, 0.527], [8.379, 2.756, 0.081], [7.214, 9.153, 5.571], [7.681, 6.809, 3.086], [4.594, 3.212, 9.876], [3.729, 3.033, 2.512], [7.082, 1.338, 3.222], [2.295, 5.604, 0.863], [0.138, 8.574, 8.507], [4.72, 8.501, 2.783], [4.233, 2.783, 5.795], [10.427, 3.979, 2.774]]}}, "structure_relaxed_by_dft": {"cubic_cell_side_angstrom": 10.52, "positions_angstrom": {"O": [[7.298, 1.128, 1.056], [10.341, 7.209, 6.963], [7.707, 4.409, 7.49], [6.964, 10.166, 7.479], [8.23, 1.418, 9.103], [10.167, 6.853, 9.569], [3.841, 7.374, 4.576], [1.356, 5.454, 4.866], [3.339, 9.784, 3.796], [1.346, 10.486, 5.318], [6.371, 8.227, 3.939], [2.248, 1.59, 2.007], [8.745, 9.039, 8.547], [8.613, 10.397, 3.079], [3.145, 6.917, 7.049], [7.631, 3.127, 4.549], [1.373, 9.03, 10.178], [3.456, 1.369, 7.093], [0.172, 2.12, 10.518], [2.502, 0.782, 9.607], [2.092, 4.39, 2.569], [0.099, 0.109, 8.194], [1.022, 2.476, 7.807], [4.987, 9.483, 8.913], [0.776, 10.26, 2.698], [9.574, 5.677, 3.369], [3.937, 9.26, 0.812], [4.341, 4.612, 0.958], [5.261, 1.433, 9.163], [4.632, 4.778, 8.414], [0.973, 6.991, 1.544], [7.988, 6.659, 8.278], [0.957, 5.042, 8.054], [9.718, 4.961, 6.143], [4.202, 4.643, 4.029], [7.014, 9.295, 10.454], [4.553, 9.701, 6.246], [8.98, 2.002, 6.666], [2.858, 6.616, 9.652], [5.747, 10.279, 2.364], [0.348, 4.739, 0.7], [0.307, 2.856, 4.375], [2.933, 2.182, 4.364], [6.697, 0.347, 4.844], [9.71, 10.265, 0.412], [5.364, 2.55, 3.71], [5.873, 6.9, 9.367], [4.619, 2.0, 1.013], [6.315, 7.807, 6.927], [6.564, 3.756, 10.239], [5.62, 4.278, 6.067], [2.837, 4.057, 6.561], [8.914, 8.037, 1.792], [8.89, 7.859, 4.581], [6.065, 7.352, 1.675], [8.923, 2.902, 2.023], [0.987, 7.975, 4.705], [2.182, 9.26, 7.722], [8.184, 5.769, 0.893], [5.941, 1.934, 6.714], [9.093, 9.982, 5.953], [6.554, 5.006, 2.559], [7.108, 5.896, 4.93], [9.427, 4.084, 9.233], [2.517, 3.907, 9.836], [3.399, 6.752, 2.244]], "Ti": [[6.95, 8.43, 8.712], [2.856, 5.458, 7.978], [5.199, 0.344, 7.519], [9.411, 5.576, 7.992], [6.27, 4.46, 4.231], [7.506, 2.94, 6.39], [2.951, 5.935, 3.863], [8.324, 9.756, 1.285], [10.304, 6.576, 5.136], [1.878, 0.799, 7.948], [2.143, 0.597, 3.714], [0.687, 3.521, 9.468], [9.908, 6.591, 0.823], [8.824, 0.438, 7.742]], "Zr": [[3.253, 8.573, 9.541], [1.098, 0.372, 0.678], [10.161, 9.555, 4.308], [0.813, 3.715, 6.091], [6.226, 5.819, 7.379], [2.855, 8.762, 5.736], [5.457, 0.153, 0.324], [6.189, 5.703, 0.526], [8.331, 2.737, 0.062], [7.203, 9.108, 5.547], [7.66, 6.793, 3.058], [4.562, 3.197, 9.838], [3.719, 3.026, 2.516], [7.038, 1.326, 3.223], [2.304, 5.599, 0.856], [0.148, 8.544, 8.494], [4.698, 8.478, 2.762], [4.231, 2.803, 5.784], [10.421, 3.956, 2.767]]}}, "run_times": ["melt and quench on the learned potential PET-MAD-S 1.6 (with VASP's single points, to correct its pressure), 6 runs (99 to 102 atoms): 5,077 to 9,983 s each on 4 vCPUs (AMD EPYC).", "r²SCAN+rVV10 relaxation in VASP, 6 runs (99 to 102 atoms): 712 to 1,069 s each on 16 vCPUs (AMD EPYC, Intel Xeon).", "r²SCAN response to a field in VASP, 4 runs (99 to 102 atoms): 1,894 to 2,543 s each on 16 vCPUs (AMD EPYC).", "r²SCAN+rVV10 force constants in VASP, 4 runs (99 to 102 atoms): 673 to 1,134 s each on 16 vCPUs (AMD EPYC, Intel Xeon).", "r²SCAN+rVV10 elastic constants in VASP, 5 runs (99 to 102 atoms): 863 to 1,939 s each on 16 vCPUs (AMD EPYC, Intel Xeon).", "HSE06 levels in VASP, 4 runs (99 to 102 atoms): 214 to 409 s each on 16 vCPUs (AMD EPYC, Intel Xeon).", "r²SCAN optical spectrum in VASP, 4 runs (99 to 102 atoms): 408 to 955 s each on 16 vCPUs (AMD EPYC, Intel Xeon).", "r²SCAN+rVV10 elastic constants in VASP, with no result: 1,413 s on 16 vCPUs (AMD EPYC)."]}